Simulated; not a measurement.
{"step": "Mo(CH2CHCH2)Cp(CO)2* → Mo(CH2CHCH2)(CO)2* + (Cp)*", "covered_by": "H*, 20 in the cell, or 11.4 a nm²", "abbreviations": {"Cp": "cyclopentadienyl, C5H5"}, "face": "Mo(110)", "about": "Part of a network of reactions for the thermal atomic layer deposition of Mo on itself. The slab was cut from the crystal at rev-vdW-DF2's lattice (a = 3.149 Å), and is 6.7 Å thick, with its lowest 50% of atoms held. In rev-vdW-DF2's tests of this slab with Cl, CO and an adatom, a finer k-mesh than the energies' moved an energy of adsorption by up to 0.03 eV (1.5%), a wider cell (where the site was the same) by 0.02 eV (0.8%), and more held layers by 0.02 eV (0.9%), where the percentages are of those energies' mean size. ", "method": "Plane-wave PAW DFT in our DFT code. rev-vdW-DF2 made the structures and vibrations, from starts that learned potentials proposed, and r²SCAN+rVV10, optB88-vdW and RPBE are single points on those structures. optB88-vdW is close kin to rev-vdW-DF2, so their agreement shows little. RPBE has no dispersion, so it binds large fragments too weakly, to the slab and to each other. A star marks what is adsorbed. Energies are electronic, with no zero-point energy unless they say so. PET-MAD ran with D3 dispersion. The slab is Mo100, with its lowest 50 atoms held, in a cell of 1.75 nm² by 25 Å, with a dipole correction. Its k-mesh is 2×2 shifted for structures and 3×3 for energies, which are extrapolated from a Gaussian smearing of 0.2 eV. Each energy had a search for lower electronic states. rev-vdW-DF2's also tested for a magnet, and the other methods have spin only where it found one. In a bond or a structure the slab's atoms are marked (s) and the layer's (l), and z is from the slab's highest atom under the layer alone. Atoms count as bonded within 1.22 times the sum of their covalent radii plus 0.1 Å, and hollows of different stacking aren't told apart. Wavenumbers are with the slab held still, so by the reduced mass the stretch of a bond to one of its atoms is too low, by up to about half where that atom is much the lighter. The layer is held still too, so the stretch of a heavy atom's bond to one of its light atoms can be several times too low. The layer's copies are spectators, and whatever the equation names is added to them. Every structure has that same count, which stay whole on the slab but are arranged anew, and its energy is taken against the layer alone, as its own search arranged it, which needn't be the lowest way. What is added can squeeze the spectators into the rest of a small cell, which can cost more than on a wide face at this coverage. Only a metal atom that is added, bare or in a complex, may bond to spectators, and not if one of its ligands is their like. Any other bond to one counts as another species, and so as another step. Whether such a layer would form, or last at a process's temperature, isn't tested here. Each reactant and product is at its lowest found, in a cell of its own with the whole layer. But Mo(CH2CHCH2)Cp(CO)2* was sought by landing the free molecule, so a lower form may lie behind a barrier. A path may pass through such a form, and the values still count from the given one.", "the_layer_alone_in_rev-vdW-DF2": {"copies_by_their_bonds": {"H to 3 Mo": 20}}, "search": "The learned potential PET-MAD began 64 scans, tried tops in 96 further arrangements of the spectators, and refined the lowest. Another search began from a low pose of Mo(CH2CHCH2)Cp(CO)2* that DFT had relaxed. DFT tried only the lowest few paths, and a lower one may exist. Moves between sites, of the spectators too, are taken to be faster than the step.", "known_errors": ["Against 15 barriers of small molecules on Ru, Rh, Ir and NiAl, derived from measurements (three are those of functionals that match molecular beams, one of them RPBE), the mean absolute error was 0.41 eV (46% of the mean size) in rev-vdW-DF2, 0.50 (55%) in r²SCAN+rVV10, 0.35 (39%) in optB88-vdW and 0.16 (18%) in RPBE. On average rev-vdW-DF2 put the 7 from the gas 0.56 eV (77%) too low, the 5 splittings on the surface 0.29 eV (31%) too low and the 3 recombinations 0.28 eV (22%) too high. In rev-vdW-DF2, 29 differences between them of over 0.2 eV (0.87 on average) were 58% off, and 86% had the right sign. So rev-vdW-DF2 missed our pass mark (0.2 eV and 25%, with differences under 50% off and 85% right in sign). RPBE met it. Trends between faces are barely tested. No measured case had a halogen, a precursor or a large ligand, or was on Mo or a silicide.", "In all 26 whole reactions that were checked against tabulated enthalpies (of metal halides, carbonyls and RuO₄), all four methods put the way from the gaseous precursor to the film too far uphill, by a mean 1.6 to 1.9 eV a molecule (47% to 57% of the mean size). Their spread doesn't show this error, and how it's shared among the steps is unknown.", "That check is of clean faces. Among spectators only two values were checked, water's binding among O on Ru and CO's barrier to burning among O on Rh (with 0.44 of a layer, against the measured 0.5), and the mean absolute error was 0.18 eV (20% of the mean size) in rev-vdW-DF2, 0.33 (37%) in r²SCAN+rVV10, 0.18 (21%) in optB88-vdW and 0.27 (30%) in RPBE. These are too few for a pass.", "A lower arrangement may exist. A fragment that is no step's reactant has seldom had such a start.", "Of 161 random states and tops on covered faces, a search twice as long from another seed found one lower by over 0.1 eV for 29 (18%), by 1.12 eV at most, and only a higher one for 25. It found one for 1 of the 2 that had none.", "In 14 random cases with no spin in the narrower cells, VASP's r²SCAN+rVV10 gave the saddles' heights over their two ends within 0.008 eV of this program's on average (1.0% of their mean size), and 0.04 eV at worst."], "outcome": "On the lowest proposed path DFT couldn't converge this step's saddle, so the barrier is only an estimate, which may be too high or too low. The top is no stationary point: DFT relaxed it with its reacting coordinates held where PET-MAD's path was highest, and with springs on any other bond within the adsorbate that was about to part. Its distances from the slab were held too, as a first relaxation slid away from that point or was otherwise unsound. ", "top_above_the_reactants_eV": {"clean": {"rev-vdW-DF2": 1.44, "r²SCAN+rVV10": 1.61, "optB88-vdW": 1.37, "RPBE": 1.63}}, "top_above_the_free_molecule_eV": {"clean": {"rev-vdW-DF2": -3.73, "r²SCAN+rVV10": -4.14, "optB88-vdW": -3.48, "RPBE": -0.7}}, "entrance": "PET-MAD pressed the molecule through the layer onto the slab and lifted it off in several ways, and DFT relaxed only the highest point of the lowest one or two, with the height of its centre held and springs that keep its bonds from stretching far, which can raise it. A point whose layer then moved by over 0.8 Å is passed over, so the easiest way in may be lower. It lay 3.6 Å from the slab, and at -0.34 eV against the free molecule in rev-vdW-DF2. So no clear barrier over the gas was seen, but the potential may hide one further in.", "in_rev-vdW-DF2": {"apart": {"Mo(CH2CHCH2)Cp(CO)2*": "Mo to 4 Mo; C to 3 Mo (×3); H to 1 Mo; C to 1 Mo; C to 2 Mo; O to 1 Mo; O to 2 Mo"}, "at_the_top": {"bonds_to_the_slab_Å": {"Mo1–Mo(s)": [2.51, 2.67, 2.9, 3.09], "C2–Mo(s)": [2.36, 2.38, 2.46], "H3–Mo(s)": [2.15], "C5–Mo(s)": [2.18], "C7–Mo(s)": [2.4, 2.4], "C20–Mo(s)": [2.17, 2.28, 2.33], "O21–Mo(s)": [2.14], "C22–Mo(s)": [2.1, 2.35, 2.38], "O23–Mo(s)": [2.16, 2.29]}, "own_bonds_Å": {"Mo1–C5": 2.38, "C2–C5": 1.49, "C5–C7": 1.45, "C10–C12": 1.42, "C12–C14": 1.42, "C14–C16": 1.41, "C10–C18": 1.42, "C16–C18": 1.42, "Mo1–C20": 2.09, "C20–O21": 1.29, "Mo1–C22": 2.04, "C22–O23": 1.35}, "bader_charge_e": -2.67, "bader_charges_e": {"Mo1": 0.87, "C2": -0.41, "C5": -0.33, "C7": -0.34, "C10": -0.09, "C12": -0.08, "C14": -0.07, "C16": -0.08, "C18": -0.09, "C20": -0.06, "O21": -1.06, "C22": -0.21, "O23": -1.06}, "work_function_eV": {"the_layer_alone": 4.84, "with_it": 5.1}, "wavenumbers_cm-1": "101i 89i 19i 32 47 75 131 144 171 194 203 232 256 273 310 313 327 331 338 367 415 439 450 459 493 512 536 545 561 593 605 650 678 702 710 794 832 843 920 925 937 938 987 993 1001 1054 1078 1086 1117 1136 1191 1200 1245 1245 1252 1313 1370 1408 1417 2569 2581 2725 2861 3015 3103 3113 3125 3128 3143", "to_the_nearest_spectators_Å": ["H8–H(l) 2.05", "H4–H(l) 2.26", "H8–H(l) 2.27"]}}, "notes": ["On the clean face, the reactants are still whole on both sides of the saddle, so it only changes how they're bound. "], "doubts": ["Some of these results are doubtful; see the notes after them."], "notes_on_the_results": {"doubts": ["In rev-vdW-DF2 1 of 5 starts of Mo(CH2CHCH2)Cp(CO)2* didn't stay as they were. The lowest of those became MoCp(CO)2* + CH2CHCH2*, 0.17 eV above the given state, which may be short-lived.", "On PET-MAD 19 of 112 starts of Mo(CH2CHCH2)Cp(CO)2* on the clean face broke up, so it may split as it lands. Its state is only the lowest that stayed whole."]}, "run_times": ["a search for a fragment's layers with the learned potential PET-MAD (142 atoms): 2,122 s on 16 vCPUs (AMD EPYC).", "anneals by molecular dynamics, and relaxations with a learned potential, and not DFT (120 atoms): 104 s on one shared H100.", "relaxations with a learned potential, and not DFT (120 atoms): 1 s on one shared H100.", "rev-vdW-DF2 relaxation of a slab in our DFT code, 4 runs (120 atoms): 72 to 83 s each on 16 vCPUs (AMD EPYC).", "rev-vdW-DF2 single point on a slab in our DFT code, with a search for lower electronic states, 4 runs (120 to 143 atoms): 46 to 1,593 s each on 16 vCPUs (AMD EPYC).", "a search for a fragment's poses with the learned potential PET-MAD (123 atoms): 1,533 s on 16 vCPUs (AMD EPYC).", "a search for a step's saddles with the learned potential PET-MAD, 3 runs (123 to 143 atoms): 3,701 to 6,938 s each on 16 vCPUs (AMD EPYC).", "a search for a fragment's poses among spectators with the learned potential PET-MAD (143 atoms): 1,095 s on 16 vCPUs (AMD EPYC).", "rev-vdW-DF2 search for a saddle and its ends in our DFT code, with the learned potential PET-MAD choosing the steps, 2 runs (143 atoms): 2,742 to 11,000 s each on 16 vCPUs (AMD EPYC, Intel Xeon).", "r²SCAN+rVV10 single point on a slab in our DFT code, with a search for lower electronic states, 2 runs (120 to 143 atoms): 276 to 342 s each on 16 vCPUs (AMD EPYC).", "optB88-vdW single point on a slab in our DFT code, with a search for lower electronic states, 2 runs (120 to 143 atoms): 72 to 113 s each on 16 vCPUs (AMD EPYC).", "RPBE single point on a slab in our DFT code, with a search for lower electronic states, 2 runs (120 to 143 atoms): 81 to 99 s each on 16 vCPUs (AMD EPYC).", "rev-vdW-DF2 relaxation of a held top in our DFT code, with the learned potential PET-MAD choosing the steps, 2 runs (143 atoms): 160 to 607 s each on 16 vCPUs (AMD EPYC, Intel Xeon).", "rev-vdW-DF2 force constants of an adsorbate by finite differences in our DFT code, 4 runs (143 atoms): 1,128 to 1,590 s each on 16 vCPUs (AMD EPYC)."]}